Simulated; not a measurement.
{"formula": "La2AgAu4Si3", "space_group": "P-4m2", "property": "optical response and colour of a metal", "method": {"name": "r²SCAN", "program": "dft", "known_error": "In our tests on 21 metals, its reflectance near 633 nm missed the measured one by 4 percentage points in the median, but by 19 to 28 in copper, TiN and AuAl₂, and in an earlier test by 38 in VN."}, "notes": ["The spectrum is that of independent particles, without local fields or spin–orbit coupling. The free electrons' damping isn't calculated, but taken as 0.1 eV. The transitions between bands are smeared by 0.1 eV, and their lifetimes, which would smooth peaks and dips, are left out.", "A reflectance is a flat surface's at normal incidence, and the colour is that of its mirror reflection in daylight. They and ε are means over polarisations. The film is free-standing and has that mean ε, and the sunlight is AM1.5G. The sphere is far smaller than the wavelength, and a value for a range is a mean over photon energy. The dip is the lowest clear local minimum from 390 to 750 nm, and its place is only rough.", "r²SCAN puts the filled d bands of Au too high, so any transitions from them begin too low, in a true metal by some tenths of an eV. r²SCAN misplaces the f levels of La, so the transitions from or to them are unreliable.", "The lowest plasmon is taken as the first energy at which ε₁ rises through zero with an ε₂ under 2, or under 5 if that zero is sharp. The strongest peak of energy loss can lie far higher. Over 8 eV ε₁ often grazes zero, so the plasmon can be many eV wide, and another zero could have counted. Its energy hasn't been tested against measurement."], "structure": {"cell": {"a": 4.422, "c": 10.411}, "sites": [["La", "2g", 0, 0.5, 0.2557], ["Ag", "1a", 0, 0, 0], ["Au", "1c", 0.5, 0.5, 0.5], ["Au", "1d", 0, 0, 0.5], ["Au", "2g", 0, 0.5, 0.8601], ["Si", "1b", 0.5, 0.5, 0], ["Si", "2g", 0, 0.5, 0.6284]], "relaxed_in": "r²SCAN", "starting_structure": "a calculated one from the Alexandria database"}, "values": {"unscreened_plasma_energy_of_free_electrons_eV": 4.22, "least_unscreened_plasma_energy_over_polarisations_eV": 3.59, "polarisation_of_plasmon_and_onset": "across c", "lowest_plasmon_eV": 12.73, "interband_onset_eV": null, "reflectance_percent": {"450 nm": 49, "550 nm": 51, "633 nm": 51, "650 nm": 50}, "permittivity_at_633_nm": {"ε1": 5.2, "ε2": 19}, "dip_in_reflectance": {"wavelength_nm": 720, "reflectance_percent": 47}, "interband_ε2": {"0.5 eV": 57, "0.75 eV": 40, "1 eV": 28, "1.25 eV": 20, "1.5 eV": 17, "2 eV": 20, "3 eV": 12, "5 eV": 7.1}, "colour_CIELAB": {"L*": 77, "a*": -1, "b*": 3, "C*": 3}, "sunlight_absorbed_by_an_opaque_piece_percent": 44, "daylight_through_a_10_nm_film_percent": 24, "width_of_hyperbolic_range_eV": 0.0, "absorption_of_a_small_sphere_in_water_um2_per_um3": {"400 to 700 nm": 17, "700 to 1350 nm": 7.0}, "mean_interband_ε2_from_800_to_2500_nm": 31}, "ground_state": {"method": "r²SCAN", "program": "dft", "energy_above_hull_meV_per_atom": 48, "magnetic_order": "none"}, "notes_on_the_results": {"notes": ["The free electrons' plasma energy is 4.22 eV (4.5 across c and 3.6 along c). The plasmon is given for light polarised across c, where the crystal conducts best. That polarisation's ε₁ first rises through zero at 1.53 eV, but with an ε₂ of 15 that is too damped to count as a plasmon. The lowest zero that is sharp, or has little loss, is the plasmon at 12.73 eV.", "Up to 8 eV, the mean ε₂ of the transitions between bands has a local peak of 20 at 2.1 eV. For light polarised across c, the ε₂ of the transitions between bands is already over 1 at 0.3 eV, the lowest energy that is looked at, so no onset is given. A clear window, in which it stays under 1 just above the plasmon, is looked for only where the plasmon lies under 5 eV.", "At 633 nm, by axis, ε is 8.9 + 22i across c and −2.3 + 14i along c.", "The absorption of a small sphere of it in water has no strong, clear peak between 0.5 and 5 eV, but rises to 64 μm² per μm³ by 5 eV. The sphere's plasmon needs ε₁ near −3.5 and a small ε₂.", "From 1.53 eV to 2.29 eV, ε₁ is negative for one polarisation and positive for another, and that is the widest of several such stretches. But to count as hyperbolic it has to be larger in size than ε₂ in both, and no such range is 0.05 eV wide. Within that stretch it comes nearest at 1.67 eV, where ε is 4.7 + 13i across c and −5.7 + 17i along c."]}, "run_times": {"this_property": ["r²SCAN single point with independent-particle optics (10 atoms, 294 k-points, 147-point k-mesh for the optics, 150 bands, k·p interpolation between the k-points): 1.9 min on 4 vCPUs (Intel Xeon)."]}}